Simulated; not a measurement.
{"formula": "TaH2", "space_group": "Fm-3m", "property": "optical response and colour of a metal", "method": {"name": "r²SCAN", "program": "dft", "known_error": "In our tests on 21 metals, its reflectance near 633 nm missed the measured one by 4 percentage points in the median, but by 19 to 28 in copper, TiN and AuAl₂, and in an earlier test by 38 in VN."}, "notes": ["The spectrum is that of independent particles, without local fields or spin–orbit coupling. The free electrons' damping isn't calculated, but taken as 0.1 eV. The transitions between bands are smeared by 0.1 eV, and their lifetimes, which would smooth peaks and dips, are left out.", "A reflectance is a flat surface's at normal incidence, and the colour is that of its mirror reflection in daylight. They and ε are means over polarisations. The film is free-standing and has that mean ε, and the sunlight is AM1.5G. The sphere is far smaller than the wavelength, and a value for a range is a mean over photon energy. The dip is the lowest clear local minimum from 390 to 750 nm, and its place is only rough.", "The lowest plasmon is taken as the first energy at which ε₁ rises through zero with an ε₂ under 2, or under 5 if that zero is sharp. The strongest peak of energy loss can lie far higher. Over 8 eV ε₁ often grazes zero, so the plasmon can be many eV wide, and another zero could have counted. Its energy hasn't been tested against measurement.", "The remaining notes are on the crystal's structure and ground state.", "A real form can lie above another if it is made at high pressure or temperature. DFT can also misrank two forms, as r²SCAN puts rutile above anatase, and hcp Co above bcc."], "caution": "The crystal's structure or ground state is in some doubt; see the notes after the results.", "values": {"unscreened_plasma_energy_of_free_electrons_eV": 6.49, "lowest_plasmon_eV": 9.12, "interband_onset_eV": null, "reflectance_percent": {"450 nm": 43, "550 nm": 46, "633 nm": 53, "650 nm": 53}, "permittivity_at_633_nm": {"ε1": -2.1, "ε2": 16}, "dip_in_reflectance": {"wavelength_nm": 480, "reflectance_percent": 41}, "interband_ε2": {"0.5 eV": 26, "0.75 eV": 17, "1 eV": 16, "1.25 eV": 15, "1.5 eV": 15, "2 eV": 15, "3 eV": 18, "5 eV": 5.2}, "plasmonic_quality_−ε1/ε2_at_633_nm": 0.13, "colour_CIELAB": {"L*": 74, "a*": 5, "b*": 4, "C*": 7}, "sunlight_absorbed_by_an_opaque_piece_percent": 41, "daylight_through_a_10_nm_film_percent": 33, "absorption_of_a_small_sphere_in_water_um2_per_um3": {"400 to 700 nm": 16, "700 to 1350 nm": 7.2}, "mean_interband_ε2_from_800_to_2500_nm": 17}, "structure": {"cell": {"a": 4.511}, "sites": [["Ta", "4a", 0, 0, 0], ["H", "8c", 0.25, 0.25, 0.25]], "relaxed_in": "r²SCAN", "starting_structure": "a calculated one from the Materials Project"}, "ground_state": {"method": "r²SCAN", "program": "dft", "energy_above_hull_meV_per_atom": 45, "magnetic_order": "none"}, "notes_on_the_results": {"notes": ["The mean ε₁ first rises through zero at 2.23 eV, but with an ε₂ of 13 that is too damped to count as a plasmon. The lowest zero that is sharp, or has little loss, is the plasmon at 9.12 eV.", "Up to 8 eV, the mean ε₂ of the transitions between bands has local peaks of 18 at 3.0 eV and 9.5 at 6.9 eV. It is already over 1 at 0.3 eV, the lowest energy that is looked at, so no onset is given. A clear window, in which it stays under 1 just above the plasmon, is looked for only where the plasmon lies under 5 eV.", "Between 0.5 and 5 eV, a small sphere of it in water absorbs with its most prominent peak at 4.88 eV, where its cross-section for each volume is 78 μm² per μm³ and ε is −1.1 + 5.6i. The sphere's plasmon needs ε₁ near −3.5 and a small ε₂.", "The remaining notes are on the crystal's structure and ground state.", "Another structure of this formula, one from OQMD in space group P6_3mc, lies 35 meV per atom below the crystal."]}, "run_times": {"this_property": ["r²SCAN single point with independent-particle optics (3 atoms, 14×14×14 k-mesh, 15 empty bands): 10 s on 4 vCPUs (AMD EPYC)."]}}